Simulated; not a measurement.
{"what": "Decomposition of RhCp(CO)2 in the gas", "formula": "RhC7H5O2", "abbreviations": {"Cp": "cyclopentadienyl, C5H5"}, "about": "The first step by which one uncharged molecule falls into two, in the gas, which competes with atomic layer deposition. Routes of several steps, chains of radicals, reactions between molecules and those on surfaces weren't searched, and any of them can be far faster. The molecule is a precursor, a co-reactant or a possible by-product of a cycle that deposits a conductor, and may never have been made. Formulas show which atoms are joined, and no multiple bonds.", "method": {"program": "The DFT code, in Gaussian basis sets, with all electrons and scalar relativity (X2C), but for the values that are marked as in plane waves.", "search": "The learned potential OrbMol-v2 searched each species' shapes, conformers and spins. It also ranked the breaking of every bond outside a ring, and the usual eliminations, in which an atom or group moves through a ring of up to six to another that then leaves. It sought the saddles of up to six with low products. DFT followed the loss of each ligand from a metal, and what the potential found likeliest of the rest. Retro-ene steps, those that break two bonds of a ring, and most within one alkyl group weren't searched.", "structures": "The lowest few forms of each low spin, and the saddles, were relaxed in PBE0-D3(BJ), which also gave the harmonic vibrations. That used x2c-TZVPPall on C and H, and the energies' basis on other atoms.", "energies": "Single points on those structures, each with a search for lower electronic states, in x2c-TZVPPall (quadruple zeta from K on) with added diffuse functions, and with no counterpoise correction. Open shells are unrestricted, and so is a singlet where that lowers it. Each species has the spin that is lowest in ωB97M-V, which is the main method, and a saddle has the molecule's. ωB97M(2) is a double hybrid, which can fail badly for a partly filled d shell.", "CCSD(T)": "On restricted Hartree–Fock orbitals, in x2c-TZVPPall, plus MP2's change on going to x2c-QZVPPall with added diffuse functions. Hf to Hg instead have cc-pwCVTZ-PP and cc-pwCVQZ-PP, with core potentials. The valence is correlated, with any shells just under it. It isn't extrapolated to a complete basis.", "plane_waves": "Four functionals that are used on metals' surfaces are shown for comparison, and enter no rate. They are PAW single points on the same structures and spins, with 10 Å or more between periodic images, and cutoffs centred on 510 or 570 eV. RPBE has no dispersion, and optB88-vdW is close kin to rev-vdW-DF2, so their agreement shows little.", "thermal_terms": "An ideal gas of rigid rotors with unscaled harmonic vibrations, in one conformer. The entropy of modes under about 100 cm⁻¹ is damped by Grimme's formula. All the methods share these terms, and the spin–orbit shift.", "charges_and_bond_orders": "Intrinsic charges come from the DFT code's own form of intrinsic atomic orbitals, and bond orders are Wiberg–Mayer indices in similar orbitals.", "rates": "A channel with a saddle has transition-state theory's rate, with no tunnelling. One without is a rough ceiling, as no path was calculated: the equilibrium constant, times the rate at which its products would rejoin at every collision of hard spheres 5 Å across. That ceiling and kT/h cap every channel. A barrier to rejoining, a change of spin or the need to line up can make the real rate lower by powers of ten. Each is then slowed to 100 Pa of N2 by Lindemann and Hinshelwood's formula, with strong collisions and harmonic states. They're forward rates alone, and an error of 10 kJ/mol changes one 8-fold at 300 °C. The shared entropies' error can be tenfold too, and isn't in the spread."}, "check_against_measurements": "On 25 measured binding enthalpies of neutral ligands (mostly CO on transition metals, and amines and ethers on group 13), ωB97M-V is off by a mean of 13 kJ/mol (12%), and misses the marks that were set beforehand. On 30 measured transition metals' bond enthalpies (nearly all to F, Cl or methyl, and none of them to Zr or Hf), ωB97M-V is off by a mean of 18 kJ/mol (4.8%), and passes the marks that were set beforehand. Those had too few cases like this molecule's fastest channel to check it. Against 5 measured rates of silanes' and aluminium alkyls' eliminations at high pressure, the rates were off by a mean factor of 18.1 in ωB97M-V, 19.8 in PBE0-D3(BJ) and 86.0 in r²SCAN-D4. As free-energy barriers, in ωB97M-V, 8 differences between them of over 0.2 eV (0.68 on average) were 29% off, and 100% had the right sign. So ωB97M-V missed our pass mark (tenfold, with differences under 50% off and 85% right in sign). No transition metal's rate was checked, nor the slowing at low pressure.", "searched": {"starts_of_the_molecule": 34, "channels_ranked_by_the_learned_potential": 6, "saddles_sought": 0, "saddles_that_it_found": 0}, "doubts": ["Some of these results are doubtful; see the notes after them."], "channels": [{"reaction": "RhCp(CO)2 → RhCp(CO) + CO", "how": "a ligand leaves the metal", "products_less_the_molecule": {"enthalpy_at_298_K_kJ_per_mol": {"ωB97M-V": 209.9, "PBE0-D3(BJ)": 239.1, "r²SCAN-D4": 252.9, "ωB97M(2)": 235.4, "CCSD(T)": 226.8}, "agreement": "They agree on its sign, and span 43 kJ/mol, or 20% of ωB97M-V's.", "the_same_in_plane_waves": {"rev-vdW-DF2": 245.7, "r²SCAN+rVV10": 254.6, "optB88-vdW": 239.2, "RPBE": 214.2}, "spin–orbit_shift_within_those_kJ_per_mol (self-consistent two-component PBE0's)": -0.9, "PBE0-D3(BJ)_entropy_at_298_K_and_1_bar_J_per_mol_K": 155}, "ceiling_on_the_forward_rate_at_300_°C": {"log10_per_s_in_100_Pa_of_N2": {"ωB97M-V": -1.1, "PBE0-D3(BJ)": -3.7, "r²SCAN-D4": -5.0, "ωB97M(2)": -3.4, "CCSD(T)": -2.6}, "in_ωB97M-V": {"at_high_pressure": {"log10_per_s": -1.1, "Arrhenius_energy_kJ_per_mol": 209, "log10_of_the_prefactor_per_s": 18.0}, "log10_of_the_share_of_10_Pa_of_this_reactant_that_this_step_alone_would_split_at_equilibrium": -3.5}}}, {"reaction": "RhCp(CO)2 → Rh(CO)2 + Cp", "how": "a ligand leaves the metal", "products_less_the_molecule": {"enthalpy_at_298_K_kJ_per_mol": {"ωB97M-V": 368.8, "PBE0-D3(BJ)": 363.7, "r²SCAN-D4": 364.7, "ωB97M(2)": 412.8, "CCSD(T)": 394.9}, "agreement": "They agree on its sign, and span 49 kJ/mol, or 13% of ωB97M-V's.", "the_same_in_plane_waves": {"rev-vdW-DF2": 366.5, "r²SCAN+rVV10": 372.1, "optB88-vdW": 353.0, "RPBE": 302.3}, "spin–orbit_shift_within_those_kJ_per_mol (self-consistent two-component PBE0's)": -0.2, "PBE0-D3(BJ)_entropy_at_298_K_and_1_bar_J_per_mol_K": 205}, "ceiling_on_the_forward_rate_at_300_°C": {"log10_per_s_in_100_Pa_of_N2": {"ωB97M-V": -13.1, "PBE0-D3(BJ)": -12.6, "r²SCAN-D4": -12.7, "ωB97M(2)": -17.1, "CCSD(T)": -15.5}, "in_ωB97M-V": {"at_high_pressure": {"log10_per_s": -13.1, "Arrhenius_energy_kJ_per_mol": 368, "log10_of_the_prefactor_per_s": 20.4}, "log10_of_the_share_of_10_Pa_of_this_reactant_that_this_step_alone_would_split_at_equilibrium": -9.4}}}], "these_channels_together": {"conditions": "10 Pa of the vapour in 100 Pa of N2. In ωB97M-V at 300 °C the fastest is RhCp(CO)2 → RhCp(CO) + CO, which has only a ceiling. It's for single molecules, with no oligomer counted.", "fastest_of_them_at_300_°C": "the same in every method", "log10_of_the_ceiling_on_the_forward_rate_per_s": {"100 °C": {"ωB97M-V": -11.3, "PBE0-D3(BJ)": -15.4, "r²SCAN-D4": -17.3, "ωB97M(2)": -14.9, "CCSD(T)": -13.7}, "200 °C": {"ωB97M-V": -5.1, "PBE0-D3(BJ)": -8.3, "r²SCAN-D4": -9.8, "ωB97M(2)": -7.9, "CCSD(T)": -7.0}, "300 °C": {"ωB97M-V": -1.1, "PBE0-D3(BJ)": -3.7, "r²SCAN-D4": -5.0, "ωB97M(2)": -3.4, "CCSD(T)": -2.6}, "400 °C": {"ωB97M-V": 1.8, "PBE0-D3(BJ)": -0.5, "r²SCAN-D4": -1.6, "ωB97M(2)": -0.2, "CCSD(T)": 0.5}}, "spread_across_methods_in_powers_of_ten": {"100 °C": 6.0, "200 °C": 4.7, "300 °C": 3.9, "400 °C": 3.3}, "°C_at_which_the_ceiling_on_the_forward_rate_reaches_0.01_per_s": {"ωB97M-V": 275, "PBE0-D3(BJ)": 350, "r²SCAN-D4": 385, "ωB97M(2)": 340, "CCSD(T)": 315}, "°C_at_which_RhCp(CO)2 → RhCp(CO) + CO_alone_would_split_1%_of_10_Pa_of_its_reactant_at_equilibrium": {"ωB97M-V": 400, "PBE0-D3(BJ)": 495, "r²SCAN-D4": 540, "ωB97M(2)": 485, "CCSD(T)": 455}}, "species": [{"species": "RhCp(CO)2", "spin_in_ωB97M-V": "singlet", "spins_relaxed_in_DFT": ["singlet"], "in_PBE0-D3(BJ)": {"ligands": [{"ligand": "Cp", "count": 1, "distances_Å": {"Rh–C": [2.235, 2.237, 2.286, 2.288, 2.29]}, "summed_bond_order": 0.95, "intrinsic_charge_e": -0.37}, {"ligand": "CO", "count": 2, "distances_Å": {"Rh–C": [1.845]}, "summed_bond_order": 1.02, "intrinsic_charge_e": -0.08}], "centre's_charge_e": {"intrinsic": 0.55, "Bader": 0.47}, "dipole_moment_D": 2.77, "highest_filled_level_eV": -6.05, "orbital_gap_eV": 4.96, "zero_point_energy_kJ_per_mol": 266.1, "entropy_at_298_K_J_per_mol_K": 406, "atoms_Å": "Rh 0.000 0.000 0.000; C -1.013 -0.002 2.050; H -1.946 -0.508 2.235; C -0.852 1.326 1.585; H -1.649 2.025 1.384; C 0.551 1.623 1.515; H 0.982 2.567 1.224; C 1.251 0.461 1.862; H 2.322 0.341 1.888; C 0.284 -0.561 2.147; H 0.514 -1.569 2.457; C 0.617 -1.462 -0.943; O 0.996 -2.368 -1.525; C -0.655 0.686 -1.584; O -1.062 1.105 -2.565"}}, {"species": "RhCp(CO)", "spin_in_ωB97M-V": "singlet", "spins_relaxed_in_DFT": ["singlet", "triplet"], "other_low_spins'_electronic_energies_over_it_kJ_per_mol": {"triplet": {"ωB97M-V": 8.7, "PBE0-D3(BJ)": 3.5, "r²SCAN-D4": 1.0, "ωB97M(2)": 16.2}}, "in_PBE0-D3(BJ)": {"ligands": [{"ligand": "Cp", "count": 1, "distances_Å": {"Rh–C": [2.115, 2.258, 2.259, 2.307, 2.308]}, "summed_bond_order": 1.36, "intrinsic_charge_e": -0.33}, {"ligand": "CO", "count": 1, "distances_Å": {"Rh–C": [1.829]}, "summed_bond_order": 1.17, "intrinsic_charge_e": -0.15}], "centre's_charge_e": {"intrinsic": 0.49, "Bader": 0.39}, "atoms_Å": "Rh 0.000 0.000 0.000; C 1.105 -1.783 -0.839; H 1.197 -1.980 -1.894; C 2.022 -1.111 -0.024; H 2.954 -0.672 -0.346; C 1.528 -1.108 1.328; H 2.033 -0.667 2.174; C 0.300 -1.777 1.360; H -0.311 -1.971 2.226; C -0.021 -2.115 -0.003; H -0.893 -2.665 -0.321; C -1.673 0.422 -0.609; O -2.726 0.671 -0.992"}}, {"species": "CO", "spin_in_ωB97M-V": "singlet", "in_PBE0-D3(BJ)": {"bond_lengths_Å": {"C–O": [1.12]}, "atoms_Å": "C 0.000 0.000 0.000; O -1.112 0.001 -0.160"}}, {"species": "Rh(CO)2", "spin_in_ωB97M-V": "doublet", "spins_relaxed_in_DFT": ["doublet"], "in_PBE0-D3(BJ)": {"ligands": [{"ligand": "CO", "count": 2, "distances_Å": {"Rh–C": [1.852]}, "summed_bond_order": 1.1, "intrinsic_charge_e": -0.1}], "centre's_charge_e": {"intrinsic": 0.19, "Bader": 0.28}, "atoms_Å": "Rh 0.000 0.000 0.000; C 1.359 -0.738 -1.020; O 2.176 -1.026 -1.763; C -0.289 1.567 -0.944; O -0.319 2.465 -1.649"}}, {"species": "Cp", "spin_in_ωB97M-V": "doublet", "in_PBE0-D3(BJ)": {"bond_lengths_Å": {"C–H": [1.08], "C–C": [1.36, 1.37, 1.42, 1.44, 1.47]}, "atoms_Å": "C 0.000 0.000 0.000; H 0.212 0.166 -1.048; C 0.111 0.969 1.029; H 0.420 1.994 0.902; C -0.247 0.355 2.200; H -0.275 0.806 3.182; C -0.596 -1.044 1.906; H -0.916 -1.769 2.640; C -0.442 -1.245 0.572; H -0.614 -2.160 0.027"}}], "relaxed_again_in_plane_waves": {"method": "From the same search, relaxed in rev-vdW-DF2 with the spin held, and with vibrations by finite differences. Its entropy is harmonic, at 1 bar, with softer modes raised to 50 cm⁻¹.", "species": [{"species": "RhCp(CO)2", "in_rev-vdW-DF2": {"spin": "singlet", "entropy_at_298_K_J_per_mol_K": 415, "wavenumbers_cm⁻¹_(imaginary_as_negative)": "11 85 92 95 275 302 307 360 455 492 509 522 574 584 592 758 772 819 820 834 882 888 975 1007 1042 1042 1105 1245 1333 1347 1394 1433 1970 2028 3141 3142 3153 3163 3170"}}]}, "notes_on_the_results": {"doubts": ["ωB97M-V's energy of RhCp(CO)2 → Rh(CO)2 + Cp is 26 kJ/mol below CCSD(T)'s 411 (both electronic), so the main value is unsure.", "The energy of RhCp(CO)2 → Rh(CO)2 + Cp by ωB97M(2) lies 44 kJ/mol outside the other functionals' 380 to 385 (all electronic). Either side may be wrong.", "The DFT code warned of RhCp(CO) in r²SCAN-D4 (changed spin), so that method's value is less sure.", "In ωB97M-V the triplet of RhCp(CO) is only 9 kJ/mol higher, which is too little to be sure of its spin."]}, "run_times": ["search over shapes, conformers and spins, with the learned potential OrbMol-v2, 5 runs (2 to 15 atoms): 9 to 96 s each on 4 vCPUs (AMD EPYC, Intel Xeon).", "rev-vdW-DF2 relaxations and vibrations in plane waves, in the DFT code (15 atoms): 1,294 s on 8 vCPUs (AMD EPYC).", "single points in four functionals in plane waves, in the DFT code, 7 runs (2 to 15 atoms): 57 to 466 s each on 8 vCPUs (AMD EPYC).", "PBE0-D3(BJ) relaxations and vibrations, in the DFT code, 2 runs (13 to 15 atoms): 246 to 448 s each on 8 vCPUs (AMD EPYC).", "single points in four functionals, with PBE0's charges and bond orders, in the DFT code, 3 runs (13 to 15 atoms): 120 to 225 s each on 8 vCPUs (AMD EPYC).", "survey of the ways to fall apart, with the learned potential OrbMol-v2 (15 atoms): 79 s on 4 vCPUs (AMD EPYC).", "PBE0 single points without and with spin–orbit coupling, in the DFT code (15 atoms): 16 s on 8 vCPUs (AMD EPYC).", "CCSD(T) in a triple-zeta basis, and MP2 in a quadruple-zeta one, in the DFT code, 2 runs (13 to 15 atoms): 190 to 558 s each on 16 vCPUs (AMD EPYC).", "PBE0 single points without and with spin–orbit coupling, in the DFT code, 4 runs (2 to 13 atoms): 4 to 120 s each on 4 vCPUs (AMD EPYC).", "PBE0-D3(BJ) relaxations and vibrations, in the DFT code, 3 runs (2 to 10 atoms): 9 to 797 s each on 4 vCPUs (AMD EPYC).", "single points in four functionals, with PBE0's charges and bond orders, in the DFT code, 3 runs (2 to 10 atoms): 7 to 76 s each on 4 vCPUs (AMD EPYC).", "CCSD(T) in a triple-zeta basis, and MP2 in a quadruple-zeta one, in the DFT code (2 atoms): 4 s on 4 vCPUs (AMD EPYC).", "CCSD(T) in a triple-zeta basis, and MP2 in a quadruple-zeta one, in the DFT code, 2 runs (5 to 10 atoms): 84 to 127 s each on 8 vCPUs (AMD EPYC)."]}